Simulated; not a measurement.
{"film": "RuAl", "face": "RuAl(100)", "precursor": "Ru3(CO)12", "co_reactants": ["Al(CH3)3", "H2"], "about": "A calculated cycle of thermal atomic layer deposition (ALD), in growth on one face of the film itself, so it says nothing of nucleation on another material. Its values are calculated, and use a measurement only where they say so. The precursor and the process may never have been tried, and volatility wasn't calculated. * marks an adsorbed species, (g) a gas and (s) a solid. Formulas show which atoms are joined, and no multiple bonds.", "caveat": "In rev-vdW-DF2's tests of this slab with Cl, CO and an adatom, a finer k-mesh than the energies' moved an energy of adsorption by up to 0.02 eV (0.9%), a wider cell (where the site was the same) by 0.02 eV (0.9%), and more held layers by 0.02 eV (1.2%), where the percentages are of those energies' mean size.", "series": ["Thermal ALD on RuAl(100) with Al(CH3)3 and then H2, in which the metal's precursor changes", "Thermal ALD on RuAl(100) from Ru3(CO)12, in which the co-reactant changes", "Thermal ALD from Ru3(CO)12 and Al(CH3)3 and then H2, in which the film or its face changes"], "conditions": "Ru3(CO)12 at 10 Pa for 2 s, then Al(CH3)3 at 100 Pa for 10 s, then H2 at 100 Pa for 10 s, each followed by 5 s in vacuum. Single Ru(CO)4 units are in equilibrium with larger molecules, which are taken to land as such units with no barrier. Single Al(CH3)3 units are in equilibrium with larger molecules, which are taken to land as such units with no barrier.", "method": {"slab": "The slab was cut from the crystal at rev-vdW-DF2's lattice (a = 2.993 Å), and is 8.8 Å thick, with its lowest 57% of atoms held and Al outermost. In rev-vdW-DF2 it had the lowest surface energy of 8 endings of 5 low-index faces that aren't polar, each in its smallest cell, at chemical potentials midway between those of the film's equilibria with its two neighbouring solids.", "dft": "Plane-wave PAW DFT in our DFT code. Each adsorbed fragment and each step was calculated alone on a slab about 11 to 14 Å wide. Learned potentials proposed poses and paths, and rev-vdW-DF2 gave the structures and the adsorbates' harmonic vibrations. r²SCAN+rVV10, optB88-vdW and RPBE are single points on those. optB88-vdW is close kin to rev-vdW-DF2, so their agreement shows little. RPBE has no dispersion, and can leave a molecule unbound on those structures, which acts as a false barrier to its landing, so its kinetics means little for bulky precursors.", "network": "The steps were listed by rule: the loss of each ligand, the scissions of small fragments, chosen transfers of H and of ligands, and the ways to volatile products. A step outside that list may be faster. A metal complex or silane that any of our cycles doses is taken only in the pose in which it lands, even where a step makes it on the face. Some have a form that is lower by 0.2 to about 2 eV, so such a step can be far too slow. No step here joins C* to C2*, which can matter. The co-reactant by itself runs on all this cycle's steps, which depend on the precursor's ligands, so its own deposit, and whether growth counts as self-limited, can differ greatly between cycles on one face.", "rates": "Harmonic transition-state theory, on the adsorbates' own modes less a saddle's lowest, with those under 50 cm⁻¹ raised to that, and ideal gases with their full entropy. There's no tunnelling, and equivalent paths count once. Diffusion and a molecule's landing in its adsorbed state are assumed to have no barrier. An atom joins or leaves a solid, with no barrier, as a bare adatom. On a flat face a lone one usually lies well above the solid, so the last ligand may leave more easily at a real step or island. A metal atom can also do so with one of the face's O, as at a kink, and in a further run with one halogen. Either can give etching, which may or may not be real. Where DFT's layers of a compound film's own elements, or of Al or Zn, gather into islands, atoms also pass straight between those and the solids, which can speed etching as well as growth, though a step's values are a lone adatom's. Other atoms first have to leave theirs.", "simulation": "Our own mean-field rate equations, with 15 sites a nm² and nothing fitted to measurements, ran from the clean face for up to 100 cycles. Residues can go on building up for thousands, so even a growth that isn't marked as still changing may later fall, or stop. By-products never return, one with a metal, Si or B but no C or H leaves no faster than its vapour pressure in that functional allows (where it isn't also a reactant, and the calculated solids and 100 Pa of O2 can make it up; RPBE's is often many powers of ten above the others', and can give false etching), and the face keeps its structure. In a cycle, residues stay on top and block the face, and a solid that their chemical potentials favour is only noted. The precursor was also run by itself, on the steps that all its cycles on this face share, and once more with its metal's carbides, nitrides, oxides and phosphides free to grow and one atomic layer of the film within reach. Any carbon of its own can also become graphite, with no barrier, in a third such run, and in no other. In those three its own O, and its N except on a nitride, are crowded as its other fragments are. No other solid has a surface of its own, so the model can miss the growth of an oxide that ends a real window. The cycles ended sooner only where they repeated exactly, or were very slow to integrate. Any others are marked as still changing if their deposit varied by over 5% plus 0.005 atoms a nm² in the last 30, unless they swing. A swing's mean can depend on the time steps. The metal and each calculated compound of the film's two elements can grow, with no barrier to nucleation or to mixing, though a bare metal atom reaches a compound only through its pure solid, and one atomic layer of the earlier film can react in each cycle, or in the whole of a reactant's run by itself. Many windows rest on that depth. Bare foreign adatoms that are under 1e-20 a site name no solid, unless the face also holds islands of them, or bare carbon chains.", "crowding": "A fragment's binding weakens as in DFT's layers of it, or of one with the same two or more atoms other than H, and steeply beyond the densest, which a small cell can make too sharp for a large ligand. Any other, and NH3, is raised by the layer's spreading pressure times its van der Waals footprint, and if it's volatile by at most its binding. Any attraction in DFT's layers is left out, unless single atoms gather into islands. A gas with a calculated vapour pressure counts as volatile above 1e-4 Pa, a sharp switch that can itself start or stop the growth. Only this cycle's own layers lend their curves, so another cycle on this face may crowd the same fragment differently. A molecule that may lie on top of the layer takes almost no room, so one that evaporates slowly can pile up past a layer. A metal complex's saddle is raised as its reactants are, and any other by the mean of its two sides. There are no hydrogen bonds between unlike species, so NH3 and H2O are hindered too much. In 5678 of our rev-vdW-DF2 calculations of a fragment or a saddle in a layer of another, made after this rule was chosen, the mean rise was 0.52 eV, and 0.80 eV by this rule, whose mean error was 0.50 eV (77% of the rises' mean size). 40% of those layers were of O, CO, Cl or F, and 75% on pure metals. A full layer can jam, since a step's products need their whole size in it, which can give a false lack of growth. Growth can be very sensitive to those sizes: making one residue 7% smaller cut one cycle's a hundredfold, and giving fragments that differ only in H their own sizes, in place of one, moved some onsets by over 200 K, in several functionals alike. The model also assumes that H crowds only H, that bare metal atoms crowd only each other, that a co-reactant's own O, N, halogen, Si, B, Al or Zn species crowd only each other (but for O beside a halide or oxide precursor), and that all the rest crowd each other. In DFT's layers those groups do crowd each other. The assumption stands in for a real layer's defects and for reactions on top of it, so the groups' amounts can add up to more than a real face holds. One further run has a single group."}, "checks_against_measurements": ["This model missed our pass mark against published processes (70% of each outcome right, and temperatures within 50 K, better than guessing their median and 75% in order). So did an earlier version, whose cases guided its changes. It ran at its own doses, on flat faces, and is fitted to no case, but wasn't built blind to any. Growth counted, self-limited or not, at any temperature that the paper tried, unless one foreign solid stayed favoured. The figures are rev-vdW-DF2's. Its new cases are too few for a pass. Of 6 processes that grew the metal, it grew it in 3, but all of those are just old cases with one more dose. In 6 that grew an oxide or a nitride, it grew no metal, but nothing else either. For 7 precursors, its temperatures of decomposition were a mean 219 K from the published ones (42% of the absolute temperature; +162 K with its sign), or 120 K (23%; +40 K) if their carbon can become graphite, against 85 K for guessing their median. Many of the published ones are only upper bounds, and one is disputed. On the old cases, which are no test of the changes, it grew the metal in 19 of the 24 that did (RPBE in 4, and rev-vdW-DF2 in 2 if every adsorbate crowds every other), and wrongly in 3 of the 11 that didn't. It was off by 78 K (16%; +58 K) in 18 lowest reported temperatures of growth, against 47 K for guessing, and by 267 K (50%; +255 K) in 8 of decomposition, or 126 K (24%; +37 K) with graphite, against 86 K. Temperatures outside 50 to 650 °C count as those ends, and without graphite 9 of the 15 precursors didn't decompose below 650 °C. Most of the processes that grew the metal burn the ligands of Ru, Rh or Ir, and none confirms the model's growth from a chloride, or of a silicide or an aluminide.", "Against the tabulated enthalpies of 26 whole reactions of 12 precursors (halides, carbonyls and RuO₄), for each molecule of precursor, the mean absolute error was 1.57 eV (47% of the mean size) in rev-vdW-DF2, 1.59 (47%) in r²SCAN+rVV10, 1.94 (57%) in optB88-vdW and 1.76 (52%) in RPBE. Every one was too far uphill in every method, so the methods' spread doesn't show this error. VASP repeated three of them in all but RPBE, and was a further 0.05 to 0.36 eV uphill (2% to 13% of the error). In rev-vdW-DF2, 93 differences between them of over 0.3 eV (5.1 on average) were 15% off, and 95% had the right sign. So rev-vdW-DF2 missed our pass mark (0.5 eV and 15%). For 3 that burn two precursors' ligands, the mean absolute error was 5.53 eV (8.9% of the mean size) in rev-vdW-DF2, 4.46 (7.1%) in r²SCAN+rVV10, 5.67 (9.1%) in optB88-vdW and 4.88 (7.8%) in RPBE. So rev-vdW-DF2 missed our pass mark (the same).", "Against 15 barriers of small molecules on Ru, Rh, Ir and NiAl, derived from measurements (three are those of functionals that match molecular beams, one of them RPBE), the mean absolute error was 0.41 eV (46% of the mean size) in rev-vdW-DF2, 0.50 (55%) in r²SCAN+rVV10, 0.35 (39%) in optB88-vdW and 0.16 (18%) in RPBE. On average rev-vdW-DF2 put the 7 from the gas 0.56 eV (77%) too low, the 5 splittings on the surface 0.29 eV (31%) too low and the 3 recombinations 0.28 eV (22%) too high. In rev-vdW-DF2, 29 differences between them of over 0.2 eV (0.87 on average) were 58% off, and 86% had the right sign. So rev-vdW-DF2 missed our pass mark (0.2 eV and 25%, with differences under 50% off and 85% right in sign). RPBE met it. Trends between faces are barely tested. No measured case had a halogen, a precursor or a large ligand, or was on Mo or a silicide.", "Against 9 binding energies of H, O and small molecules on Ru, Rh and Ir, derived from measurements, the mean absolute error was 0.33 eV (29% of the mean size) in rev-vdW-DF2, 0.49 (43%) in r²SCAN+rVV10, 0.33 (29%) in optB88-vdW and 0.29 (25%) in RPBE. In rev-vdW-DF2, all of them were too strong. RPBE's error is mostly that of NH₃ and two alkanes, which it binds too weakly or not at all. In rev-vdW-DF2, 7 differences between them of over 0.2 eV (0.61 on average) were 25% off, and 100% had the right sign. So rev-vdW-DF2 missed our pass mark (0.2 eV and 25%, with differences under 50% off and 85% right in sign). Trends between faces are barely tested. No measured case had a halogen, a precursor or a large ligand, or was on Mo or a compound."], "this_network": {"fragments": 46, "steps": {"with a saddle": 68, "with no saddle on their lowest proposed path": 1}, "layers": 13}, "how_steps_are_given": "Each functional's list is the reaction energy and the barrier (electronic, in eV), and log10 of the rate constant per second at 200, 300 and 400 °C. All are for the bare face, and count from reactants that lie apart, so crowding changes them. A rate is the constant times each reactant's coverage, and a landing's is for one site at its dose's pressure. The bonds and the prefactor are rev-vdW-DF2's, and the prefactor goes with the electronic barrier at 300 °C. The lists of fastest steps rank only scissions, chosen transfers and desorption, and not additions or most other reverse steps, which may be faster.", "cycle": {"simulation": "rev-vdW-DF2's at 400 °C", "outcome": "growth, off the film's composition, with solid C favoured; the co-reactant by itself, from the clean face, goes on depositing its own metal", "its last cycle's balance for each Ru atom, to two figures, without traces but with side reactions, which an endless supply of gas can make huge": "0.98 Ru(CO)4(g) + 14 Al(CH3)3(g) + 0.21 H2(g) → 0.086 Ru4Al13(s) + 0.64 RuAl6(s) + 7.3 Al(s) + 1.2 AlH(CH3)2(g) + 0.2 C2H2(g) + 4 CO(g) + 38 CH3(g)", "route": "One closed route along that cycle's net flows, for one unit of RuAl6. Others run beside it, so its net reaction needn't be the balance. By rev-vdW-DF2's free energies, about 1e-2 Pa of each by-product would stop it, and the model lets none build up. On balance this route takes up no H2.", "net": {"reaction": "Ru(CO)4(g) + 6 Al(CH3)3(g) → RuAl6(s) + 4 CO(g) + 18 CH3(g)", "electronic energy, and free energy at 200, 300 and 400 °C with each gas at 1 bar, in eV": {"rev-vdW-DF2": [31.98, 20.95, 19.0, 17.07], "r²SCAN+rVV10": [28.82, 17.79, 15.84, 13.92], "optB88-vdW": [32.09, 21.06, 19.11, 17.18], "RPBE": [29.87, 18.83, 16.88, 14.96]}, "agreement": "The functionals agree on the sign at 300 °C, where they differ by up to 3.27 eV, or 18% of its mean size.", "by_other_methods": {"about": "Enthalpy at 298 K, partly from measurement. The gases and the solid's free atoms are in each method, in Gaussians, with rev-vdW-DF2's vibrations. The atoms condense by their elements' measured enthalpies of sublimation (CRC Handbook, 2000), and a compound forms from its elements in rev-vdW-DF2. It has no spin–orbit coupling, whose lowering of a heavy atom would put deposition further downhill. No rate or simulation uses it. Against the tabulated enthalpies of 12 reductions of gaseous halides and oxides by H₂, the mean absolute error was 0.46 eV (20% of the mean size) in ωB97M-V, 0.55 (23%) in ωB97M(2) and 0.35 (15%) in CCSD(T). So ωB97M-V missed our pass mark (0.5 eV and 15%). On the 26 reactions by which the slabs' methods were checked, the mean absolute error was 0.72 eV (21% of the mean size) in ωB97M-V, 0.85 (25%) in ωB97M(2) and 0.32 (9.4%) in CCSD(T). On the 3 that burn ligands, the mean absolute error was 1.68 eV (2.7% of the mean size) in ωB97M-V, 1.68 (2.7%) in ωB97M(2) and 0.32 (2.1%) in CCSD(T) (on the 1 that gave a value). No scored case had Rh or Ir.", "enthalpy_at_25_°C_eV": {"CCSD(T)": 28.76, "ωB97M-V": 29.79, "ωB97M(2)": 30.39}}}, "doses": [{"dose": "Ru3(CO)12", "sum": "Ru(CO)4(g) → Ru(CO)2* + 2 CO(g)", "steps": [{"step": "Ru(CO)4(g) → Ru(CO)4*", "rev-vdW-DF2": [-3.08, 0.0, 0.7, 2.8, 3.7], "r²SCAN+rVV10": [-3.14, 0.0, -1.1, 1.3, 2.9], "optB88-vdW": [-3.11, 0.0, 0.6, 2.7, 3.7], "RPBE": [-1.97, 0.0, 3.7, 3.7, 3.7]}, {"step": "Ru(CO)4* → Ru(CO)3* + CO*", "rev-vdW-DF2": [-0.68, 0.03, 12.2, 12.2, 12.3], "r²SCAN+rVV10": [-0.74, 0.0, 12.5, 12.5, 12.5], "optB88-vdW": [-0.66, 0.03, 12.2, 12.2, 12.3], "RPBE": [-0.82, 0.03, 12.2, 12.2, 12.3], "bonds_at_the_saddle": "Ru–C 2.36 Å", "log10_prefactor": 12.5}, {"step": "Ru(CO)3* → Ru(CO)2* + CO*", "rev-vdW-DF2": [0.96, 1.55, -3.7, -0.9, 1.1], "r²SCAN+rVV10": [1.18, 1.76, -6.0, -2.8, -0.6], "optB88-vdW": [0.87, 1.52, -3.4, -0.7, 1.2], "RPBE": [0.83, 1.77, -6.1, -2.9, -0.6], "bonds_at_the_saddle": "Ru–C 3.48 Å", "log10_prefactor": 12.7}, {"step": "CO* → CO(g)", "times": "2", "rev-vdW-DF2": [0.86, 0.86, 6.8, 8.2, 9.2], "r²SCAN+rVV10": [0.86, 0.86, 6.7, 8.2, 9.1], "optB88-vdW": [0.88, 0.88, 6.6, 8.0, 9.0], "RPBE": [0.59, 0.59, 9.6, 10.5, 11.1], "log10_prefactor": 15.7}]}, {"dose": "Al(CH3)3", "sum": "6 Al(CH3)3(g) + Ru(CO)2* → RuAl6(s) + 2 CO(g) + 18 CH3(g)", "steps": [{"step": "Al(CH3)3(g) → Al(CH3)3*", "times": "6", "rev-vdW-DF2": [-1.49, 0.0, 5.0, 4.9, 4.9], "r²SCAN+rVV10": [-1.71, 0.0, 5.0, 4.9, 4.9], "optB88-vdW": [-1.47, 0.0, 5.0, 4.9, 4.9], "RPBE": [-0.55, 0.0, 4.2, 3.4, 2.9]}, {"step": "Al(CH3)3* → Al(CH3)2* + CH3*", "times": "6", "rev-vdW-DF2": [0.43, 0.95, 3.7, 5.4, 6.6], "r²SCAN+rVV10": [0.63, 1.13, 1.8, 3.8, 5.3], "optB88-vdW": [0.37, 0.91, 4.1, 5.8, 6.9], "RPBE": [0.24, 0.85, 4.7, 6.3, 7.3], "bonds_at_the_saddle": "Al–C 3.68 Å", "log10_prefactor": 13.7}, {"step": "Ru(CO)2* → Ru(CO)* + CO*", "rev-vdW-DF2": [1.45, 2.0, -8.7, -5.1, -2.5], "r²SCAN+rVV10": [1.65, 2.22, -11.1, -7.0, -4.2], "optB88-vdW": [1.36, 1.98, -8.6, -5.0, -2.4], "RPBE": [1.35, 2.21, -11.0, -7.0, -4.1], "bonds_at_the_saddle": "Ru–C 3.40 Å", "log10_prefactor": 12.5}, {"step": "Al(CH3)2* → Al(CH3)* + CH3*", "times": "6", "rev-vdW-DF2": [0.34, 0.6, 6.4, 7.4, 8.2], "r²SCAN+rVV10": [0.66, 0.93, 2.8, 4.5, 5.7], "optB88-vdW": [0.33, 0.55, 6.9, 7.9, 8.6], "RPBE": [0.27, 0.68, 5.5, 6.7, 7.6], "bonds_at_the_saddle": "Al–C 3.56 Å", "log10_prefactor": 12.7}, {"step": "Ru(CO)* → Ru* + CO*", "rev-vdW-DF2": [1.42, 1.91, -8.1, -4.6, -2.2], "r²SCAN+rVV10": [1.49, 1.99, -9.0, -5.4, -2.8], "optB88-vdW": [1.35, 1.91, -8.1, -4.6, -2.2], "RPBE": [1.37, 2.17, -10.9, -7.0, -4.2], "bonds_at_the_saddle": "Ru–C 3.42 Å", "log10_prefactor": 12.2}, {"step": "Al(CH3)* → Al* + CH3*", "times": "6", "rev-vdW-DF2": [-0.21, 0.18, 10.7, 11.0, 11.3], "r²SCAN+rVV10": [-0.04, 0.4, 8.4, 9.1, 9.6], "optB88-vdW": [-0.28, 0.11, 11.5, 11.7, 11.8], "RPBE": [-0.32, 0.21, 10.4, 10.8, 11.1], "bonds_at_the_saddle": "Al–C 2.97 Å", "log10_prefactor": 12.7}, {"step": "CO* → CO(g)", "times": "2", "values": "as above"}, {"step": "CH3* → CH3(g)", "times": "18", "rev-vdW-DF2": [2.35, 2.35, -8.4, -4.3, -1.4], "r²SCAN+rVV10": [2.12, 2.12, -5.9, -2.2, 0.3], "optB88-vdW": [2.38, 2.38, -8.7, -4.5, -1.6], "RPBE": [2.03, 2.03, -5.0, -1.5, 1.0], "log10_prefactor": 16.4}, {"step": "Ru* → Ru(s)", "reaction_energy_eV": {"rev-vdW-DF2": -1.54, "r²SCAN+rVV10": -1.83, "optB88-vdW": -1.37, "RPBE": -1.11}}, {"step": "4/13 Ru(s) + Al* → 1/13 Ru4Al13(s)", "times": "13/4", "reaction_energy_eV": {"rev-vdW-DF2": -1.43, "r²SCAN+rVV10": -1.78, "optB88-vdW": -1.38, "RPBE": -1.39}}, {"step": "1/11 Ru4Al13(s) + Al* → 4/11 RuAl6(s)", "times": "11/4", "reaction_energy_eV": {"rev-vdW-DF2": -0.8, "r²SCAN+rVV10": -1.06, "optB88-vdW": -0.71, "RPBE": -0.76}}]}]}, "competing_reactions": {"fastest_steps_of_each_reactant_and_ligand": {"Ru(CO)4*": [{"step": "Ru(CO)4* → Ru(CO)3* + CO*", "values": "as above"}, {"step": "Ru(CO)4* → Ru(CO)4(g)", "rev-vdW-DF2": [3.08, 3.08, -14.6, -9.0, -5.1], "r²SCAN+rVV10": [3.14, 3.14, -15.3, -9.6, -5.6], "optB88-vdW": [3.11, 3.11, -14.9, -9.3, -5.3], "RPBE": [1.97, 1.97, -2.8, 0.7, 3.1], "log10_prefactor": 18.0}], "Al(CH3)3*": [{"step": "Al(CH3)3* → Al(CH3)3(g)", "rev-vdW-DF2": [1.49, 1.49, 3.7, 6.3, 8.1], "r²SCAN+rVV10": [1.71, 1.71, 1.4, 4.4, 6.5], "optB88-vdW": [1.47, 1.47, 3.9, 6.5, 8.2], "RPBE": [0.55, 0.55, 13.0, 13.1, 13.1], "log10_prefactor": 19.4}, {"step": "Al(CH3)3* → Al(CH3)2* + CH3*", "values": "as above"}], "H2*": [{"step": "H2* → H2(g)", "rev-vdW-DF2": [0.05, 0.05, 11.7, 11.7, 11.6], "r²SCAN+rVV10": [0.04, 0.04, 11.8, 11.7, 11.6], "optB88-vdW": [0.06, 0.06, 11.6, 11.6, 11.5], "RPBE": [-0.01, 0.0, 12.3, 12.1, 12.0], "log10_prefactor": 12.1}, {"step": "H2* → 2 H*", "rev-vdW-DF2": [-0.34, 0.86, 1.5, 2.9, 3.9], "r²SCAN+rVV10": [-0.15, 0.84, 1.6, 3.0, 4.0], "optB88-vdW": [-0.44, 0.91, 0.9, 2.4, 3.4], "RPBE": [-0.33, 0.98, 0.2, 1.8, 3.0], "bonds_at_the_saddle": "H–H 1.11 Å", "log10_prefactor": 10.4}], "CO*": [{"step": "CO* → CO(g)", "values": "as above"}, {"step": "CO* → C* + O*", "rev-vdW-DF2": [-0.47, 0.68, 4.5, 5.7, 6.5], "r²SCAN+rVV10": [-0.29, 0.87, 2.5, 4.0, 5.1], "optB88-vdW": [-0.59, 0.61, 5.3, 6.3, 7.0], "RPBE": [-0.27, 1.0, 1.1, 2.9, 4.1], "bonds_at_the_saddle": "C–O 2.13 Å", "log10_prefactor": 11.7}], "CH3*": [{"step": "CH3* → CH2* + H*", "rev-vdW-DF2": [0.78, 1.94, -7.1, -3.8, -1.4], "r²SCAN+rVV10": [1.02, 2.0, -7.7, -4.3, -1.8], "optB88-vdW": [0.7, 2.04, -8.2, -4.7, -2.2], "RPBE": [0.83, 2.09, -8.7, -5.1, -2.5], "bonds_at_the_saddle": "C–H 1.45 Å", "log10_prefactor": 13.3}, {"step": "CH3* → CH3(g)", "values": "as above"}]}, "the_precursor_alone": {"about": "One dose and purge of the precursor on the clean face at 400 °C, in rev-vdW-DF2's simulation.", "gases_given_off_less_taken_up_per_nm2": {"CO(g)": 7.5, "Ru(CO)4(g)": -3.6, "Ru3(CO)12(g)": -0.033}, "left_on_each_nm2": {"Ru(CO)2*": 3.6, "Ru(CO)*": 0.071}, "one_of_its_routes": "Ru(CO)4(g) → Ru(CO)2* + 2 CO(g)", "steps": [{"step": "Ru(CO)4(g) → Ru(CO)4*", "values": "as above"}, {"step": "Ru(CO)4* → Ru(CO)3* + CO*", "values": "as above"}, {"step": "Ru(CO)3* → Ru(CO)2* + CO*", "values": "as above"}, {"step": "CO* → CO(g)", "times": "2", "values": "as above"}]}, "by_thermodynamics": {"about": "Each reactant's most favourable overall reaction by itself or with the film, whatever its rate, among the calculated solids and this network's gases, by rev-vdW-DF2's free energy at 300 °C.", "Ru3(CO)12": {"reaction": "8 RuAl(s) + Ru3(CO)12(g) → 4 Al2O3(s) + 11 Ru(s) + 12 C(s)", "electronic energy, and free energy at 200, 300 and 400 °C with each gas at 1 bar, in eV": {"rev-vdW-DF2": [-36.63, -32.82, -32.06, -31.27], "r²SCAN+rVV10": [-39.01, -35.2, -34.44, -33.65], "optB88-vdW": [-38.18, -34.37, -33.61, -32.82], "RPBE": [-25.85, -22.04, -21.27, -20.48]}, "agreement": "The functionals agree on the sign at 300 °C, where they differ by up to 13.17 eV, or 43% of its mean size."}, "Al(CH3)3": {"reaction": "2 RuAl(s) + Al(CH3)3(g) → Ru2Al3(s) + 3/4 C(s) + 9/4 CH4(g)", "electronic energy, and free energy at 200, 300 and 400 °C with each gas at 1 bar, in eV": {"rev-vdW-DF2": [-2.11, -2.4, -2.47, -2.52], "r²SCAN+rVV10": [-2.29, -2.58, -2.64, -2.7], "optB88-vdW": [-1.95, -2.24, -2.3, -2.36], "RPBE": [-1.98, -2.27, -2.34, -2.4]}, "agreement": "The functionals agree on the sign at 300 °C, where they differ by up to 0.34 eV, or 14% of its mean size."}, "H2": "none"}, "decomposition_in_the_gas": {"method": "Single points in Gaussian bases in our DFT code, on PBE0-D3(BJ) structures, for the single steps that a search with the learned potential OrbMol-v2 found likeliest. Saddles have transition-state theory's rates, and bonds that break without one a ceiling, from rejoining at every collision. The rates are for 10 Pa of the vapour in 100 Pa of N2, and are forward ones alone, so less is lost where the products rejoin. Surfaces, chains and routes of several steps aren't counted, and can be far faster. Against 5 measured rates of silanes' and aluminium alkyls' eliminations at high pressure, the rates were off by a mean factor of 18.1 in ωB97M-V, 19.8 in PBE0-D3(BJ) and 86.0 in r²SCAN-D4. As free-energy barriers, in ωB97M-V, 8 differences between them of over 0.2 eV (0.68 on average) were 29% off, and 100% had the right sign. So ωB97M-V missed our pass mark (tenfold, with differences under 50% off and 85% right in sign). No transition metal's rate was checked, nor the slowing at low pressure. These rates aren't in the simulation.", "Ru3(CO)12": {"fastest_at_400_°C": "Ru(CO)4 → Ru(CO)3 + CO", "log10 of a ceiling on the calculated channels' forward rate per second at 200, 300 and 400 °C": {"ωB97M-V": [-1.8, 1.8, 3.9], "PBE0-D3(BJ)": [0.5, 3.7, 4.4], "r²SCAN-D4": [1.1, 4.1, 5.3], "ωB97M(2)": [-1.0, 2.4, 4.8]}, "notes_on_the_results": {"doubts": ["The splitting of Ru3(CO)12 isn't counted as decomposition. In ωB97M-V, under 0.1% of the formula units in 10 Pa are single Ru(CO)4 at 100 °C, and 94.7% at 400 °C. The total lacks their reactions with each other, and the oligomers' own channels, but for a neutral ligand's loss."]}}, "Al(CH3)3": {"fastest_at_400_°C": "Al(CH3)3 → Al(CH3)2 + CH3", "log10 of a ceiling on the calculated channels' forward rate per second at 200, 300 and 400 °C": {"ωB97M-V": [-21.6, -14.8, -9.9], "PBE0-D3(BJ)": [-18.9, -12.6, -8.1], "r²SCAN-D4": [-17.6, -11.4, -7.1], "ωB97M(2)": [-21.1, -14.3, -9.6], "CCSD(T)": [-20.3, -13.7, -9.0]}}, "H2": {"fastest_at_400_°C": "H2 → 2 H", "log10 of a ceiling on the calculated channels' forward rate per second at 200, 300 and 400 °C": {"ωB97M-V": [-39.8, -31.6, -25.8], "PBE0-D3(BJ)": [-38.0, -30.1, -24.5], "r²SCAN-D4": [-39.4, -31.3, -25.6], "ωB97M(2)": [-39.8, -31.6, -25.8], "CCSD(T)": [-40.2, -31.9, -26.1]}}}}, "simulated_growth": {"about": "Simulated every 25 °C. Growth is the metal's atoms a nm² in the last cycle, and counts from 0.15. It's unlimited, as in chemical vapour deposition, if it's over 30 or if a dose of the precursor by itself still deposits over a quarter as much after 200 to 1,900 s of it, on the shared steps, which lack any traps or routes that this cycle's add. That deposit may then still be changing, by tenfold or more. What one reactant deposits otherwise is named at about that share, and etching is a net loss of the metal. Such rates assume an endless supply of gas. Self-limited growth needn't be saturated, since the cycle may clear the residues that stop a reactant by itself. A window is where growth is self-limited, the metal's share of the deposit is within 9 at.% of the film's, the precursor doesn't go on depositing with its residues, and no foreign solid is named. One is named only if it's favoured at the end of every dose (in unlimited growth, of the precursor's), among the elements and the incomplete set of compounds, nearly all binary, that were calculated. The face also has to hold over one atom a nm² of each of its foreign elements, even if only in whole ligands, so a solid may be favoured within a window too. Of several, the one that gains most for each of its atoms is named, though another may be more stable. All four functionals put every checked deposition from a halide, a carbonyl or RuO4 too far uphill, by about half of its enthalpy's mean size, so a lack of growth, or etching, may be false even where they agree.", "doubt": "Any metal from the precursor by itself grows at this compound face's rates, though it would soon cover the face, so such growth may be false. The precursor's carbon has no sink in the model's main runs, so any that stays shuts the face, and limits the growth by assumption. A lack of deposition by the precursor alone, or a window's upper end, is therefore no sign that it's stable. In the other limit, if its carbon can also become graphite with no barrier, which may be too easy, the precursor alone first goes on depositing at 425 °C in rev-vdW-DF2. Only bare C atoms and chains become graphite, so any other fragments can jam the face, and delay that by over 100 K.", "rev-vdW-DF2": {"outcomes": {"50 to 225 °C": "no growth of RuAl, with solid C favoured", "250 to 325 °C": "no growth of RuAl, with solid Al2O3 favoured", "350 °C": "no growth of RuAl, with solid Al2O3 favoured; the co-reactant by itself, from the clean face, goes on depositing its own metal", "375 °C": "the cycles deposit an excess of the co-reactant's metal, with solid Al2O3 favoured; the co-reactant by itself, from the clean face, goes on depositing its own metal", "400 to 425 °C": "growth, off the film's composition, with solid C favoured; the co-reactant by itself, from the clean face, goes on depositing its own metal", "450 to 550 °C": "unlimited growth, off the film's composition, with solid Al2O3 favoured; the co-reactant by itself, from the clean face, goes on depositing its own metal", "575 to 650 °C": "unlimited growth, off the film's composition, with solid C favoured; the co-reactant by itself, from the clean face, goes on depositing its own metal"}, "°C": [100, 150, 200, 250, 300, 350, 400], "Ru in a cycle": [0, 0, 0, 0, 0, 0.018, 0.29], "Al in a cycle": [0, 0, 0, 0, 0, 0.094, 3.5], "Ru from the precursor alone, with no sink for its carbon": [0, 0, 0, 0, 0, 0, 0.056], "Ru from the precursor alone, if its residues can form solids, and its carbon graphite, with no barrier": [0, 0, 0, 0, 0, 0, 0.056], "atoms from Al(CH3)3 alone, in one dose after a long exposure of the clean face": [0, 0, 0.0089, 0, 0.028, 0.36, 3.6], "C left in broken ligands by its first dose": [0.0063, 0.012, 0.0069, 0, 0, 0, 0], "at_350_°C_where_the_cycles_give_no_growth": {"left_on_each_nm2": {"Ru(CO)2*": 3.0, "Al*": 2.1, "Ru(CO)*": 1.1}, "most_limiting_step": "Ru(CO)2* → Ru(CO)* + CO*, in the dose and purge of Al(CH3)3. Its barrier on the bare face is 2.00 eV. Made ten times faster both ways, it raises the growth a few cycles later from 0.018 to 0.037, the most of 11 tried that pile up no residue. Over the last 20 of 200 more cycles the mean growth is 0.066 with that haste, and 0.02 without."}}, "r²SCAN+rVV10": {"outcomes": {"50 to 250 °C": "no growth of RuAl, with solid C favoured", "275 °C": "no growth of RuAl, with solid C favoured; the co-reactant by itself, from the clean face, goes on depositing its own metal", "300 to 400 °C": "no growth of RuAl, with solid Al2O3 favoured; the co-reactant by itself, from the clean face, goes on depositing its own metal", "425 to 450 °C": "the cycles deposit an excess of the co-reactant's metal, with solid Al2O3 favoured; the co-reactant by itself, from the clean face, goes on depositing its own metal", "475 to 500 °C": "the cycles deposit an excess of the co-reactant's metal, off the film's composition, with solid Al2O3 favoured; the co-reactant by itself, from the clean face, goes on depositing its own metal", "525 to 625 °C": "unlimited growth, off the film's composition, with solid Al2O3 favoured; the co-reactant by itself, from the clean face, goes on depositing its own metal", "650 °C": "unlimited growth, off the film's composition, with solid C favoured; the co-reactant by itself, from the clean face, goes on depositing its own metal"}, "°C": [100, 150, 200, 250, 300, 350, 400], "Ru in a cycle": [0, 0, 0, 0, 0, 0, 0.0089], "Al in a cycle": [0, 0, 0, 0, 0, 0, 0.26], "Ru from the precursor alone, with no sink for its carbon": [0, 0, 0, 0, 0, 0, 0], "Ru from the precursor alone, if its residues can form solids, and its carbon graphite, with no barrier": [0, 0, 0, 0, 0, 0, 0], "atoms from Al(CH3)3 alone, in one dose after a long exposure of the clean face": [0, 0, 0.0057, 0.021, 0.77, 8.5, 66], "C left in broken ligands by its first dose": [0, 0, 0, 0, 0, 0, 0], "at_400_°C_where_the_cycles_give_no_growth": {"left_on_each_nm2": {"Al*": 6.6, "Ru(CO)2*": 3.6, "Ru(CO)*": 0.16}, "most_limiting_step": "Ru(CO)2* → Ru(CO)* + CO*, in the dose and purge of Al(CH3)3. Its barrier on the bare face is 2.22 eV. Made ten times faster both ways, it raises the growth a few cycles later from 0.0089 to 0.035, the most of 12 tried that pile up no residue. Over the last 20 of 200 more cycles the mean growth is 0.069 with that haste, and 0.0089 without."}}, "optB88-vdW": {"outcomes": {"50 to 200 °C": "no growth of RuAl, with solid C favoured", "225 to 325 °C": "no growth of RuAl, with solid Al2O3 favoured", "350 to 375 °C": "no growth of RuAl, with solid Al2O3 favoured; the co-reactant by itself, from the clean face, goes on depositing its own metal", "400 to 425 °C": "growth, off the film's composition, with solid Al2O3 favoured; the co-reactant by itself, from the clean face, goes on depositing its own metal", "450 to 475 °C": "unlimited growth, off the film's composition, with solid Al2O3 favoured; the co-reactant by itself, from the clean face, goes on depositing its own metal", "500 to 525 °C": "unlimited growth, off the film's composition, with solid C favoured; the co-reactant by itself, from the clean face, goes on depositing its own metal", "550 °C": "unlimited growth, off the film's composition, with solid Al2O3 favoured; the co-reactant by itself, from the clean face, goes on depositing its own metal", "575 to 650 °C": "unlimited growth, off the film's composition, with solid C favoured; the co-reactant by itself, from the clean face, goes on depositing its own metal"}, "°C": [100, 150, 200, 250, 300, 350, 400], "Ru in a cycle": [0, 0, 0, 0, 0, 0.023, 0.35], "Al in a cycle": [0, 0, 0, 0, 0, 0.14, 2.8], "Ru from the precursor alone, with no sink for its carbon": [0, 0, 0, 0, 0, 0, 0.068], "Ru from the precursor alone, if its residues can form solids, and its carbon graphite, with no barrier": [0, 0, 0, 0, 0, 0, 0.068], "atoms from Al(CH3)3 alone, in one dose after a long exposure of the clean face": [0, 0, 0.0087, 0, 0.0085, 0.28, 2.8], "still_changing_in_the_last_cycle": "350 °C", "C left in broken ligands by its first dose": [0.053, 0.11, 0.054, 0.024, 0.015, 0.0075, 0.006], "at_375_°C_where_the_cycles_give_no_growth": {"left_on_each_nm2": {"Al*": 9.2, "Ru(CO)2*": 2.5, "Ru(CO)*": 1.5}, "most_limiting_step": "Ru(CO)2* → Ru(CO)* + CO*, in the dose and purge of Al(CH3)3. Its barrier on the bare face is 1.98 eV. Made ten times faster both ways, it raises the growth a few cycles later from 0.1 to 0.26, the most of 10 tried that pile up no residue. Over the last 20 of 200 more cycles the mean growth is 0.27 with that haste, and 0.1 without."}}, "RPBE": {"outcomes": {"50 to 375 °C": "no growth of RuAl, with solid C favoured", "400 °C": "no growth of RuAl, with solid C favoured; the co-reactant by itself, from the clean face, goes on depositing its own metal", "425 °C": "no growth of RuAl; the co-reactant by itself, from the clean face, goes on depositing its own metal", "450 °C": "no growth of RuAl, with solid C favoured; the co-reactant by itself, from the clean face, goes on depositing its own metal", "475 to 525 °C": "growth, off the film's composition, with solid C favoured; the co-reactant by itself, from the clean face, goes on depositing its own metal", "550 to 650 °C": "unlimited growth, off the film's composition, with solid C favoured"}, "°C": [100, 150, 200, 250, 300, 350, 400], "Ru in a cycle": [0, 0, 0, 0, 0, 0, 0], "Al in a cycle": [0, 0, 0, 0, 0, 0, 0], "Ru from the precursor alone, with no sink for its carbon": [0, 0, 0, 0, 0, 0, 0], "Ru from the precursor alone, if its residues can form solids, and its carbon graphite, with no barrier": [0, 0, 0, 0, 0, 0, 0], "atoms from Al(CH3)3 alone, in one dose after a long exposure of the clean face": [0, 0, 0, 0.021, 0.059, 0.11, 0.18], "C left in broken ligands by its first dose": [0, 0, 0, 0, 0, 0, 0], "at_400_°C_where_the_cycles_give_no_growth": {"left_on_each_nm2": {"Ru(CO)2*": 3.1, "Ru(CO)*": 0.79}, "most_limiting_step": "Ru(CO)* → Ru* + CO*, in the dose and purge of H2. Its barrier on the bare face is 2.17 eV. Made ten times faster both ways, it raises the growth a few cycles later from 0.0021 to 0.018, the most of 9 tried that pile up no residue. Over the last 20 of 200 more cycles the mean growth is 0.0092 with that haste, and 0.0039 without. It makes a bare adatom, which real growth may not need."}}, "rev-vdW-DF2, if every adsorbate crowds every other": {"50 to 225 °C": "no growth of RuAl, with solid C favoured", "250 to 325 °C": "no growth of RuAl, with solid Al2O3 favoured", "350 °C": "no growth of RuAl, with solid Al2O3 favoured; the co-reactant by itself, from the clean face, goes on depositing its own metal", "375 °C": "no growth of RuAl, with solid C favoured; the co-reactant by itself, from the clean face, goes on depositing its own metal", "400 to 425 °C": "growth, off the film's composition, with solid C favoured; the co-reactant by itself, from the clean face, goes on depositing its own metal", "450 to 550 °C": "unlimited growth, off the film's composition, with solid Al2O3 favoured; the co-reactant by itself, from the clean face, goes on depositing its own metal", "575 to 650 °C": "unlimited growth, off the film's composition, with solid C favoured; the co-reactant by itself, from the clean face, goes on depositing its own metal"}}, "one_simulated_cycle": {"about": "Cycle 65 of rev-vdW-DF2's simulation at 400 °C, on each nm². Only the largest amounts are given.", "doses": [{"dose": "Ru3(CO)12", "gases_given_off_less_taken_up": {"CO(g)": 0.69, "Ru(CO)4(g)": -0.28}, "left_after_its_purge": {"Al*": 8.5, "Ru(CO)2*": 2.8, "Ru(CO)*": 1.2}, "change_in_solids": {"Al(s)": -0.16}}, {"dose": "Al(CH3)3", "gases_given_off_less_taken_up": {"CH3(g)": 11, "Al(CH3)3(g)": -3.9, "AlH(CH3)2(g)": 0.35, "CO(g)": 0.23}, "left_after_its_purge": {"Al*": 8.5, "Ru(CO)2*": 2.7, "Ru(CO)*": 1.2, "C2*": 0.057}, "change_in_solids": {"Al(s)": 2.9, "RuAl6(s)": 0.091}}, {"dose": "H2", "gases_given_off_less_taken_up": {"CO(g)": 0.23, "H2(g)": -0.06, "C2H2(g)": 0.055}, "left_after_its_purge": {"Al*": 8.5, "Ru(CO)2*": 2.6, "Ru(CO)*": 1.2}, "change_in_solids": {"Al(s)": -0.62, "RuAl6(s)": 0.09}}]}, "simulated_window_up_to_400_°C": {"rev-vdW-DF2": "none", "r²SCAN+rVV10": "none", "optB88-vdW": "none", "RPBE": "none", "agreement": "No functional has one.", "rev-vdW-DF2, if every adsorbate crowds every other": "none"}}